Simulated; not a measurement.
{"material": "amorphous SiO₂/largely crystalline HfO₂ with an oxide layer of 75% Al and 25% Sn", "family": "dipole layers between amorphous silica and largely crystalline hafnia", "design": {"dopant": "Sn", "codopant": "Al", "share": 75}, "added_cations_1e14_per_cm2": {"Al": 5.44, "Sn": 1.81}, "method": "Learned potentials made this structure. NEP89 quenched the two films, and PET-MAD relaxed them, and then, with every mass set to 25 u, melted the middle of the stack at 5000 K, held it at 3200 K for 4.5 ps, cooled it to 1400 K in 9 ps and then to 100 K, and relaxed it. r²SCAN at 500 eV (PAW, Γ point, dipole correction) then relaxed it for up to 12 steps, towards 0.12 eV/Å. Atoms tagged 0 stayed where the potentials put them, and those tagged 2 moved as one body. The undoped stacks' and crystalline oxides' values were calculated beforehand in the DFT code, with the same PAW files. A threshold shift is the vacuum step of a blank, which is the same stack with a layer of HfO₂, less this stack's.", "check_against_measurements": "This method missed its check: for six elements, differences between mean shifts were 0.32 V off, where 0.25 was allowed and predicting no change gives 0.44. That supports a large change's direction, and not its size. The other quantities are unchecked. Measured with Al alone, in other stacks: +40 mV for each 10¹⁴/cm² (Suarez-Segovia et al., IEEE Electron Device Letters), and +0.12 V for 0.56 nm of its oxide (Zheng et al., IEEE Transactions on Electron Devices, 2022). No measured shift was compared for Sn.", "limits": "There is no silicon channel, gate metal or fixed charge, and the layer was put at the interface by hand. The potentials have no explicit long-range electrostatics. PET-MAD's energies favour large dipoles more than r²SCAN's do, so it probably exaggerates differences between layers. The slab's free faces can set its gap. The melt's height is fixed by an assumed volume for each oxide, which the added thickness mostly repeats.", "note": "This is one small glass. Its step scatters from glass to glass by 0.6 to 1.2 V, depending on the layer, so only the mean of many is a prediction. A state's shares are as the DFT code divides it among the atoms, and another division would give other shares.", "zero_of_the_shifts": "The blank only adds HfO₂ to HfO₂, which should shift nothing, yet its vacuum step lies 0.26 ± 0.05 V from that of the stack with no layer, for an unknown cause. So the zero of these shifts is unsure by about that much, and those from the blank were mostly more negative than the measured ones. This layer's mean shift is negative from the blank and positive from the stack with no layer, so the calculation doesn't show which way it moves a threshold.", "threshold_shift_of_all_cells_V": {"mean": -0.05, "standard_error": 0.076, "cells": 117, "mean_from_the_stack_with_no_layer": 0.253}, "r2SCAN": {"vacuum_step_hafnia_less_silica_eV": -2.631, "slab_gap_eV": 2.96, "highest_filled_state_shares": {"O": 0.96, "Si": 0.03, "Hf": 0.0, "Al": 0.01, "Sn": 0.0}, "lowest_empty_state_shares": {"O": 0.57, "Si": 0.03, "Hf": 0.05, "Al": 0.02, "Sn": 0.34}, "threshold_shift_V": 1.169, "largest_force_left_eV_per_angstrom": 1.259, "dopants": {"Al": {"effective_coordination_number": 4.09, "oxygen_bond_angstrom": 1.783, "share_of_its_oxygens_on_Si": 0.39, "share_of_its_oxygens_on_Hf": 0.61}, "Sn": {"effective_coordination_number": 5.19, "oxygen_bond_angstrom": 2.09, "share_of_its_oxygens_on_Si": 0.56, "share_of_its_oxygens_on_Hf": 0.22}}, "Si_O_Si_bridges": 38, "oxygens_on_one_Si": 20, "O_O_bonds": 0}, "structure_from_the_learned_potentials": {"cell_angstrom": [10.5, 10.5, 29.0], "elements": "O Si O O O O O O O O O O O Si Si Si O O Si Si O O O O Si Si O Si Si O Si O Si O O O O Si O Si Si O O O Si O O O O O Si O O O O O O O Si O Si O Si O O Si Si Si Si O O O Hf O O Hf Hf O O O O O O O O O O O O Hf O O O Hf O Hf O O O O O O Hf O Hf O O Hf Hf Hf O O Hf O O O Hf Hf O O O O Hf O Hf Hf O Hf O Hf O Hf O O Hf Hf O O O Hf O O O Hf O O Al O Al Al O O O O Sn O Al O O O O O Al Al Sn", "tags": "011001110001000011001101111100011001001110000010100101100001111000110011111211222221112122211112112122211122112122221122112121221122211222111212111111111111111111111", "positions_angstrom": [[9.02, 7.674, 6.21], [8.335, 7.732, 15.23], [3.382, 7.651, 10.551], [6.569, 7.898, 8.82], [5.704, 0.952, 7.862], [3.108, 9.04, 12.66], [6.9, 5.732, 12.648], [2.438, 1.518, 10.188], [7.184, 9.766, 6.273], [5.627, 4.313, 5.644], [6.888, 3.154, 7.529], [3.152, 3.57, 11.555], [9.786, 10.264, 6.17], [10.114, 6.482, 6.549], [3.222, 9.884, 6.491], [6.782, 3.162, 5.901], [9.008, 6.564, 18.087], [1.673, 9.426, 14.831], [4.653, 4.762, 6.91], [9.652, 3.538, 6.185], [5.58, 5.911, 10.416], [10.044, 7.947, 15.346], [3.261, 10.345, 8.043], [5.618, 2.157, 9.941], [5.586, 6.313, 11.975], [1.937, 7.891, 9.846], [1.744, 9.499, 9.851], [0.1, 9.312, 14.447], [9.175, 4.836, 8.807], [6.327, 1.685, 5.41], [5.993, 0.391, 6.338], [4.524, 10.071, 10.61], [4.147, 8.73, 11.456], [0.166, 2.249, 6.044], [3.303, 5.57, 6.486], [1.612, 5.597, 12.38], [5.41, 5.811, 7.876], [2.508, 6.942, 6.903], [5.784, 0.943, 12.332], [6.927, 2.854, 14.958], [7.662, 8.963, 9.53], [2.224, 7.022, 8.495], [3.272, 8.268, 6.41], [9.987, 6.098, 8.141], [8.67, 9.215, 6.701], [1.891, 0.118, 5.869], [8.334, 8.271, 10.788], [4.352, 3.371, 7.747], [7.008, 10.376, 10.04], [10.084, 5.055, 5.738], [0.534, 0.724, 6.573], [9.923, 4.624, 10.227], [1.067, 7.062, 6.191], [0.876, 2.458, 12.275], [6.38, 1.374, 14.941], [8.748, 9.251, 8.323], [8.274, 3.358, 5.329], [9.363, 3.619, 7.768], [5.638, 2.512, 8.335], [3.097, 1.368, 12.931], [5.764, 0.671, 10.753], [4.285, 5.662, 12.665], [2.986, 4.751, 12.63], [4.597, 10.316, 5.77], [0.81, 0.624, 8.202], [6.348, 6.304, 9.076], [2.367, 2.136, 11.704], [3.029, 8.727, 14.25], [2.168, 0.381, 9.092], [7.698, 5.417, 9.071], [7.627, 8.386, 16.512], [0.653, 7.274, 10.517], [0.386, 7.405, 17.865], [3.504, 0.713, 19.142], [7.431, 8.786, 19.803], [2.026, 0.784, 23.238], [1.789, 10.128, 19.457], [0.543, 6.075, 19.428], [3.775, 7.183, 23.67], [3.775, 9.99, 23.611], [7.274, 9.992, 23.618], [7.277, 1.934, 23.669], [3.776, 4.741, 23.616], [4.325, 9.5, 14.819], [7.087, 3.537, 19.831], [1.262, 6.105, 16.706], [9.016, 4.788, 21.662], [3.689, 1.695, 15.745], [9.025, 7.509, 21.855], [9.025, 0.787, 23.241], [5.524, 10.036, 21.657], [8.084, 6.116, 15.318], [1.151, 1.019, 17.594], [5.463, 10.294, 19.444], [1.97, 3.325, 18.163], [2.026, 6.035, 23.243], [10.422, 4.607, 14.425], [7.311, 0.771, 19.819], [9.015, 10.036, 21.656], [5.979, 5.927, 17.53], [7.274, 4.743, 23.624], [5.525, 4.787, 21.661], [5.527, 0.786, 23.242], [5.794, 4.051, 14.808], [5.469, 4.899, 19.436], [3.71, 8.943, 20.127], [3.776, 1.931, 23.668], [0.276, 3.372, 22.143], [8.448, 5.116, 13.675], [2.14, 4.769, 19.548], [2.023, 4.783, 21.66], [7.244, 3.292, 16.574], [3.778, 8.621, 22.14], [2.026, 2.257, 21.851], [5.526, 7.508, 21.857], [2.023, 10.032, 21.655], [4.665, 0.815, 14.098], [9.13, 5.05, 19.49], [0.274, 9.991, 23.608], [0.277, 7.183, 23.668], [2.899, 7.161, 14.639], [2.175, 8.506, 18.149], [0.276, 8.62, 22.138], [0.199, 0.958, 19.841], [7.276, 3.377, 22.145], [9.076, 10.153, 19.535], [7.277, 7.185, 23.671], [3.776, 3.372, 22.142], [0.404, 3.646, 20.114], [7.452, 2.206, 18.312], [0.278, 1.932, 23.667], [9.024, 6.037, 23.246], [5.528, 2.259, 21.856], [3.712, 6.179, 19.202], [7.128, 7.473, 18.197], [5.527, 6.036, 23.246], [9.026, 2.26, 21.854], [0.275, 4.741, 23.614], [5.45, 7.946, 12.052], [3.654, 2.106, 17.593], [3.844, 3.699, 20.096], [2.026, 7.506, 21.853], [9.539, 6.36, 12.484], [7.275, 8.626, 22.142], [5.626, 1.248, 18.012], [8.182, 3.165, 14.014], [10.222, 0.254, 16.85], [7.202, 6.017, 19.757], [0.21, 5.804, 11.267], [5.878, 4.542, 16.468], [9.327, 3.39, 18.338], [9.938, 0.098, 15.169], [0.228, 8.818, 20.086], [7.97, 8.272, 13.78], [1.429, 5.846, 14.751], [4.843, 3.778, 17.714], [0.406, 2.42, 18.694], [2.624, 4.234, 14.187], [10.03, 9.274, 17.808], [5.295, 8.6, 18.245], [10.35, 9.088, 12.902], [8.87, 0.908, 17.791], [9.008, 8.097, 12.349], [3.732, 7.879, 18.721], [0.945, 2.631, 14.307]]}, "structure_after_r2SCAN": {"cell_angstrom": [10.5, 10.5, 29.0], "elements": "O Si O O O O O O O O O O O Si Si Si O O Si Si O O O O Si Si O Si Si O Si O Si O O O O Si O Si Si O O O Si O O O O O Si O O O O O O O Si O Si O Si O O Si Si Si Si O O O Hf O O Hf Hf O O O O O O O O O O O O Hf O O O Hf O Hf O O O O O O Hf O Hf O O Hf Hf Hf O O Hf O O O Hf Hf O O O O Hf O Hf Hf O Hf O Hf O Hf O O Hf Hf O O O Hf O O O Hf O O Al O Al Al O O O O Sn O Al O O O O O Al Al Sn", "tags": "011001110001000011001101111100011001001110000010100101100001111000110011111211222221112122211112112122211122112122221122112121221122211222111212111111111111111111111", "positions_angstrom": [[9.02, 7.674, 6.21], [8.234, 8.107, 15.008], [3.312, 7.687, 10.684], [6.569, 7.898, 8.82], [5.704, 0.952, 7.862], [3.387, 9.352, 12.742], [6.968, 5.866, 12.652], [2.32, 1.502, 10.251], [7.184, 9.766, 6.273], [5.627, 4.313, 5.644], [6.888, 3.154, 7.529], [3.035, 3.592, 11.494], [9.786, 10.264, 6.17], [10.114, 6.482, 6.549], [3.222, 9.884, 6.491], [6.782, 3.162, 5.901], [8.861, 7.302, 17.88], [1.67, 9.496, 14.744], [4.653, 4.762, 6.91], [9.652, 3.538, 6.185], [5.592, 5.913, 10.419], [9.831, 8.626, 15.296], [3.261, 10.345, 8.043], [5.652, 2.135, 9.952], [5.618, 6.36, 11.951], [1.936, 7.898, 9.834], [1.755, 9.501, 9.854], [0.142, 9.681, 14.242], [9.175, 4.836, 8.807], [6.327, 1.685, 5.41], [5.993, 0.391, 6.338], [4.554, 10.075, 10.492], [4.194, 8.795, 11.425], [0.166, 2.249, 6.044], [3.303, 5.57, 6.486], [1.609, 5.586, 12.378], [5.41, 5.811, 7.876], [2.508, 6.942, 6.903], [5.823, 0.793, 12.303], [6.52, 3.296, 14.832], [7.69, 8.921, 9.505], [2.224, 7.022, 8.495], [3.272, 8.268, 6.41], [9.987, 6.098, 8.141], [8.67, 9.215, 6.701], [1.891, 0.118, 5.869], [8.387, 8.129, 10.696], [4.352, 3.371, 7.747], [7.09, 10.331, 10.071], [10.084, 5.055, 5.738], [0.534, 0.724, 6.573], [9.901, 4.639, 10.262], [1.067, 7.062, 6.191], [0.861, 2.398, 12.543], [5.822, 1.867, 14.94], [8.748, 9.251, 8.323], [8.274, 3.358, 5.329], [9.363, 3.619, 7.768], [5.638, 2.512, 8.335], [3.107, 1.487, 12.935], [5.825, 0.631, 10.685], [4.303, 5.663, 12.572], [3.022, 4.75, 12.587], [4.597, 10.316, 5.77], [0.81, 0.624, 8.202], [6.348, 6.304, 9.076], [2.27, 2.162, 11.73], [3.075, 8.804, 14.275], [2.168, 0.381, 9.092], [7.698, 5.417, 9.071], [7.375, 8.793, 16.168], [0.654, 7.298, 10.534], [0.223, 8.004, 17.361], [3.092, 1.252, 18.724], [7.224, 9.421, 19.487], [1.827, 1.386, 22.991], [1.6, 10.522, 19.284], [0.43, 6.683, 19.001], [3.576, 7.785, 23.423], [3.576, 10.592, 23.364], [7.075, 10.594, 23.372], [7.078, 2.536, 23.422], [3.577, 5.343, 23.369], [4.257, 9.592, 15.043], [6.8, 4.073, 19.644], [0.981, 6.588, 16.254], [8.816, 5.39, 21.415], [2.993, 1.993, 15.519], [8.825, 8.111, 21.608], [8.826, 1.389, 22.994], [5.325, 10.638, 21.41], [8.246, 6.481, 15.189], [0.521, 2.327, 16.596], [5.337, 10.826, 19.214], [1.855, 3.946, 17.97], [1.827, 6.637, 22.996], [10.549, 4.366, 14.581], [7.158, 1.363, 19.612], [8.815, 10.638, 21.41], [5.786, 6.467, 17.294], [7.074, 5.345, 23.377], [5.325, 5.389, 21.415], [5.328, 1.388, 22.995], [5.504, 4.564, 14.637], [5.286, 5.44, 19.229], [3.532, 9.541, 19.864], [3.576, 2.533, 23.422], [0.077, 3.974, 21.896], [8.47, 5.239, 13.692], [1.972, 5.393, 19.35], [1.824, 5.385, 21.413], [6.932, 3.806, 16.392], [3.578, 9.223, 21.893], [1.827, 2.859, 21.604], [5.327, 8.11, 21.61], [1.824, 10.634, 21.408], [4.647, 0.71, 13.868], [9.009, 5.724, 19.24], [0.074, 10.593, 23.361], [0.077, 7.785, 23.422], [2.908, 7.207, 14.404], [2.015, 8.93, 17.933], [0.077, 9.222, 21.892], [0.14, 1.562, 19.228], [7.076, 3.979, 21.899], [8.914, 10.74, 19.232], [7.078, 7.787, 23.424], [3.577, 3.974, 21.895], [0.184, 4.272, 19.828], [7.225, 2.787, 18.131], [0.078, 2.534, 23.421], [8.825, 6.639, 22.999], [5.329, 2.861, 21.61], [3.568, 6.752, 19.024], [6.92, 8.018, 17.939], [5.328, 6.638, 23.0], [8.827, 2.862, 21.608], [0.075, 5.343, 23.367], [5.472, 7.982, 12.023], [3.403, 2.682, 17.375], [3.663, 4.262, 19.865], [1.826, 8.108, 21.606], [9.687, 6.454, 12.604], [7.076, 9.228, 21.896], [5.36, 1.844, 17.873], [7.839, 3.368, 13.935], [9.876, 0.955, 16.425], [7.057, 6.586, 19.484], [0.195, 5.832, 11.241], [5.597, 5.082, 16.272], [9.024, 4.035, 18.102], [10.237, 0.705, 14.714], [-0.058, 9.42, 19.857], [7.945, 8.532, 13.523], [1.38, 5.888, 14.494], [4.55, 4.355, 17.473], [0.169, 3.164, 18.265], [2.66, 4.267, 14.16], [10.176, 10.061, 17.519], [5.118, 9.166, 18.004], [10.396, 9.266, 12.745], [8.454, 1.354, 17.397], [9.104, 8.19, 12.232], [3.592, 8.416, 18.488], [1.223, 2.596, 14.539]]}, "run_times": ["melt and quench of 2 cells with the learned potential PET-MAD, 64 runs (165 atoms): 2,051 to 6,573 s each on 4 vCPUs (AMD EPYC, Intel Xeon).", "r²SCAN relaxation, 127 runs (165 atoms): 98 to 1,062 s each on 16 vCPUs (AMD EPYC, Intel Xeon).", "HSE06 single point, 3 runs (165 atoms): 389 to 684 s each on 16 vCPUs (AMD EPYC)."]}